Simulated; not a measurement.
{"formula": "C5H11KO8S", "space_group": "P2_1", "property": "infrared spectrum", "method": {"name": "r²SCAN+rVV10, from the harmonic vibrations at Γ and the Born charges, with the response to a field in r²SCAN", "program": "dft", "known_error": "In our tests of r²SCAN on 200 measured infrared and Raman lines of 41 crystals, half of the frequencies were within 1.6% and nine in ten within 7%, soft ones worst, but no intensity was compared with a measurement."}, "notes": ["By symmetry, the optical modes are 77A + 76B, seen in both Raman and infrared spectra.", "Only a few kinds of bond are examined in naming a mode's motion, so it may also stretch others.", "The lines are at their harmonic, transverse frequencies. Stability away from Γ wasn't calculated. Intensities are areas, averaged over directions and for a mole of the formula as it's written. A relative one has the largest as 100. Brackets give the direction of the field that is absorbed. Only the main shares of the kinetic energy are given.", "Harmonic stretches of bonds to H lie several per cent above the real ones.", "The remaining notes are on the crystal's structure and ground state.", "The gap in r²SCAN+rVV10 is typically 20 to 30% too narrow, by our tests."], "values": {"infrared_active_lines": 153, "strongest_line_cm-1": 3387, "its_intensity_km_per_mol": 1621, "total_intensity_km_per_mol": 11666, "highest_polar_longitudinal_frequency_cm-1": 3630, "lines": [{"frequency_cm-1": 46, "symmetry": "A (∥ b)", "relative_intensity": 0, "raman_active": true, "kinetic_energy": "O 53%, C 23%", "motion": "shifts C₅H₁₁O₈S groups"}, {"frequency_cm-1": 60, "symmetry": "B (⊥ b)", "relative_intensity": 0, "raman_active": true, "kinetic_energy": "O 55%, K 25%"}, {"frequency_cm-1": 63, "symmetry": "A (∥ b)", "relative_intensity": 0, "raman_active": true, "kinetic_energy": "O 52%, K 29%"}, {"frequency_cm-1": 71, "symmetry": "A (∥ b)", "relative_intensity": 0, "raman_active": true, "kinetic_energy": "O 56%, K 26%"}, {"frequency_cm-1": 76, "symmetry": "A (∥ b)", "relative_intensity": 0, "raman_active": true, "kinetic_energy": "O 46%, C 26%, K 17%"}, {"frequency_cm-1": 78, "symmetry": "B (⊥ b)", "relative_intensity": 0, "raman_active": true, "kinetic_energy": "O 63%, C 16%", "motion": "turns C₅H₁₁O₈S groups"}, {"frequency_cm-1": 90, "symmetry": "B (⊥ b)", "relative_intensity": 0, "raman_active": true, "kinetic_energy": "O 78%", "motion": "bends C₅H₁₁O₈S groups"}, {"frequency_cm-1": 97, "symmetry": "A (∥ b)", "relative_intensity": 0, "raman_active": true, "kinetic_energy": "O 63%, C 17%"}, {"frequency_cm-1": 100, "symmetry": "A (∥ b)", "relative_intensity": 0, "raman_active": true, "kinetic_energy": "O 70%", "motion": "bends C₅H₁₁O₈S groups"}, {"frequency_cm-1": 105, "symmetry": "B (⊥ b)", "relative_intensity": 0, "raman_active": true, "kinetic_energy": "O 48%, K 23%, C 19%"}, {"frequency_cm-1": 110, "symmetry": "B (⊥ b)", "relative_intensity": 2, "raman_active": true, "kinetic_energy": "K 60%, O 29%"}, {"frequency_cm-1": 118, "symmetry": "A (∥ b)", "relative_intensity": 0, "raman_active": true, "kinetic_energy": "K 49%, O 31%"}, {"frequency_cm-1": 121, "symmetry": "B (⊥ b)", "relative_intensity": 0, "raman_active": true, "kinetic_energy": "O 47%, C 25%, K 15%"}, {"frequency_cm-1": 126, "symmetry": "A (∥ b)", "relative_intensity": 0, "raman_active": true, "kinetic_energy": "K 41%, O 38%"}, {"frequency_cm-1": 137, "symmetry": "B (⊥ b)", "relative_intensity": 1, "raman_active": true, "kinetic_energy": "O 48%, K 36%"}, {"frequency_cm-1": 138, "symmetry": "A (∥ b)", "relative_intensity": 0, "raman_active": true, "kinetic_energy": "O 53%, K 31%"}, {"frequency_cm-1": 149, "symmetry": "A (∥ b)", "relative_intensity": 0, "raman_active": true, "kinetic_energy": "O 54%, K 18%, C 16%"}, {"frequency_cm-1": 152, "symmetry": "A (∥ b)", "relative_intensity": 0, "raman_active": true, "kinetic_energy": "O 43%, K 32%", "motion": "bends C₅H₁₁O₈S groups"}, {"frequency_cm-1": 153, "symmetry": "B (⊥ b)", "relative_intensity": 0, "raman_active": true, "kinetic_energy": "O 48%, C 21%, K 20%"}, {"frequency_cm-1": 159, "symmetry": "B (⊥ b)", "relative_intensity": 2, "raman_active": true, "kinetic_energy": "O 66%, K 17%", "motion": "bends C₅H₁₁O₈S groups"}, {"frequency_cm-1": 166, "symmetry": "B (⊥ b)", "relative_intensity": 2, "raman_active": true, "kinetic_energy": "K 49%, O 39%"}, {"frequency_cm-1": 181, "symmetry": "B (⊥ b)", "relative_intensity": 2, "raman_active": true, "kinetic_energy": "O 75%"}, {"frequency_cm-1": 185, "symmetry": "A (∥ b)", "relative_intensity": 0, "raman_active": true, "kinetic_energy": "O 83%", "motion": "bends C₅H₁₁O₈S groups"}, {"frequency_cm-1": 193, "symmetry": "B (⊥ b)", "relative_intensity": 2, "raman_active": true, "kinetic_energy": "O 72%", "motion": "bends C₅H₁₁O₈S groups"}, {"frequency_cm-1": 196, "symmetry": "A (∥ b)", "relative_intensity": 2, "raman_active": true, "kinetic_energy": "O 75%", "motion": "bends C₅H₁₁O₈S groups"}, {"frequency_cm-1": 202, "symmetry": "A (∥ b)", "relative_intensity": 0, "raman_active": true, "kinetic_energy": "O 72%", "motion": "bends C₅H₁₁O₈S groups"}, {"frequency_cm-1": 206, "symmetry": "B (⊥ b)", "relative_intensity": 0, "raman_active": true, "kinetic_energy": "O 77%", "motion": "bends C₅H₁₁O₈S groups"}, {"frequency_cm-1": 213, "symmetry": "A (∥ b)", "relative_intensity": 0, "raman_active": true, "kinetic_energy": "O 73%", "motion": "bends C₅H₁₁O₈S groups"}, {"frequency_cm-1": 233, "symmetry": "B (⊥ b)", "relative_intensity": 0, "raman_active": true, "kinetic_energy": "O 59%, C 21%, H 17%", "motion": "bends C₅H₁₁O₈S groups"}, {"frequency_cm-1": 238, "symmetry": "A (∥ b)", "relative_intensity": 0, "raman_active": true, "kinetic_energy": "O 66%, C 16%", "motion": "bends C₅H₁₁O₈S groups"}, {"frequency_cm-1": 244, "symmetry": "B (⊥ b)", "relative_intensity": 0, "raman_active": true, "kinetic_energy": "O 80%", "motion": "bends C₅H₁₁O₈S groups"}, {"frequency_cm-1": 254, "symmetry": "A (∥ b)", "relative_intensity": 0, "raman_active": true, "kinetic_energy": "O 63%, C 22%", "motion": "bends C₅H₁₁O₈S groups"}, {"frequency_cm-1": 259, "symmetry": "B (⊥ b)", "relative_intensity": 0, "raman_active": true, "kinetic_energy": "O 70%, C 18%", "motion": "bends C₅H₁₁O₈S groups"}, {"frequency_cm-1": 286, "symmetry": "B (⊥ b)", "relative_intensity": 0, "raman_active": true, "kinetic_energy": "O 78%", "motion": "bends C₅H₁₁O₈S groups"}, {"frequency_cm-1": 289, "symmetry": "A (∥ b)", "relative_intensity": 0, "raman_active": true, "kinetic_energy": "O 85%", "motion": "bends C₅H₁₁O₈S groups"}, {"frequency_cm-1": 314, "symmetry": "B (⊥ b)", "relative_intensity": 1, "raman_active": true, "kinetic_energy": "O 81%", "motion": "bends C₅H₁₁O₈S groups"}, {"frequency_cm-1": 321, "symmetry": "A (∥ b)", "relative_intensity": 0, "raman_active": true, "kinetic_energy": "O 87%", "motion": "bends C₅H₁₁O₈S groups"}, {"frequency_cm-1": 330, "symmetry": "B (⊥ b)", "relative_intensity": 0, "raman_active": true, "kinetic_energy": "O 75%", "motion": "bends C₅H₁₁O₈S groups"}, {"frequency_cm-1": 331, "symmetry": "A (∥ b)", "relative_intensity": 0, "raman_active": true, "kinetic_energy": "O 77%", "motion": "bends C₅H₁₁O₈S groups"}, {"frequency_cm-1": 349, "symmetry": "B (⊥ b)", "relative_intensity": 1, "raman_active": true, "kinetic_energy": "O 84%", "motion": "bends C₅H₁₁O₈S groups"}, {"frequency_cm-1": 352, "symmetry": "A (∥ b)", "relative_intensity": 0, "raman_active": true, "kinetic_energy": "O 84%", "motion": "bends C₅H₁₁O₈S groups"}, {"frequency_cm-1": 361, "symmetry": "B (⊥ b)", "relative_intensity": 0, "raman_active": true, "kinetic_energy": "O 69%, C 16%", "motion": "bends C₅H₁₁O₈S groups"}, {"frequency_cm-1": 368, "symmetry": "A (∥ b)", "relative_intensity": 0, "raman_active": true, "kinetic_energy": "O 67%, C 21%", "motion": "bends C₅H₁₁O₈S groups"}, {"frequency_cm-1": 382, "symmetry": "A (∥ b)", "relative_intensity": 0, "raman_active": true, "kinetic_energy": "O 71%, C 20%", "motion": "bends C₅H₁₁O₈S groups"}, {"frequency_cm-1": 384, "symmetry": "B (⊥ b)", "relative_intensity": 3, "raman_active": true, "kinetic_energy": "O 71%, C 19%", "motion": "bends C₅H₁₁O₈S groups"}, {"frequency_cm-1": 427, "symmetry": "B (⊥ b)", "relative_intensity": 12, "raman_active": true, "kinetic_energy": "H 79%", "motion": "bends C₅H₁₁O₈S groups"}, {"frequency_cm-1": 433, "symmetry": "A (∥ b)", "relative_intensity": 1, "raman_active": true, "kinetic_energy": "H 83%", "motion": "bends C₅H₁₁O₈S groups"}, {"frequency_cm-1": 466, "symmetry": "B (⊥ b)", "relative_intensity": 6, "raman_active": true, "kinetic_energy": "O 55%, C 26%, H 19%", "motion": "bends C₅H₁₁O₈S groups"}, {"frequency_cm-1": 469, "symmetry": "A (∥ b)", "relative_intensity": 0, "raman_active": true, "kinetic_energy": "O 58%, C 30%", "motion": "bends C₅H₁₁O₈S groups"}, {"frequency_cm-1": 495, "symmetry": "B (⊥ b)", "relative_intensity": 1, "raman_active": true, "kinetic_energy": "C 43%, O 32%, H 24%", "motion": "bends C₅H₁₁O₈S groups"}, {"frequency_cm-1": 496, "symmetry": "A (∥ b)", "relative_intensity": 0, "raman_active": true, "kinetic_energy": "C 44%, O 31%, H 25%", "motion": "bends C₅H₁₁O₈S groups"}, {"frequency_cm-1": 519, "symmetry": "A (∥ b)", "relative_intensity": 2, "raman_active": true, "kinetic_energy": "O 75%", "motion": "bends C₅H₁₁O₈S groups"}, {"frequency_cm-1": 521, "symmetry": "B (⊥ b)", "relative_intensity": 1, "raman_active": true, "kinetic_energy": "O 74%", "motion": "bends C₅H₁₁O₈S groups"}, {"frequency_cm-1": 525, "symmetry": "A (∥ b)", "relative_intensity": 0, "raman_active": true, "kinetic_energy": "O 66%, C 16%", "motion": "bends C₅H₁₁O₈S groups"}, {"frequency_cm-1": 527, "symmetry": "B (⊥ b)", "relative_intensity": 4, "raman_active": true, "kinetic_energy": "O 70%", "motion": "bends C₅H₁₁O₈S groups"}, {"frequency_cm-1": 580, "symmetry": "A (∥ b)", "relative_intensity": 0, "raman_active": true, "kinetic_energy": "O 47%, C 29%", "motion": "bends C₅H₁₁O₈S groups"}, {"frequency_cm-1": 582, "symmetry": "B (⊥ b)", "relative_intensity": 2, "raman_active": true, "kinetic_energy": "O 46%, C 31%", "motion": "bends C₅H₁₁O₈S groups"}, {"frequency_cm-1": 612, "symmetry": "B (⊥ b)", "relative_intensity": 16, "raman_active": true, "kinetic_energy": "O 37%, S 30%, C 23%", "motion": "bends C₅H₁₁O₈S groups"}, {"frequency_cm-1": 619, "symmetry": "A (∥ b)", "relative_intensity": 0, "raman_active": true, "kinetic_energy": "O 38%, S 30%, C 22%", "motion": "bends C₅H₁₁O₈S groups"}, {"frequency_cm-1": 708, "symmetry": "A (∥ b)", "relative_intensity": 0, "raman_active": true, "kinetic_energy": "H 90%", "motion": "bends C₅H₁₁O₈S groups"}, {"frequency_cm-1": 712, "symmetry": "B (⊥ b)", "relative_intensity": 15, "raman_active": true, "kinetic_energy": "H 87%", "motion": "bends C₅H₁₁O₈S groups"}, {"frequency_cm-1": 735, "symmetry": "B (⊥ b)", "relative_intensity": 0, "raman_active": true, "kinetic_energy": "H 66%, C 19%", "motion": "bends C₅H₁₁O₈S groups"}, {"frequency_cm-1": 736, "symmetry": "A (∥ b)", "relative_intensity": 3, "raman_active": true, "kinetic_energy": "H 72%", "motion": "bends C₅H₁₁O₈S groups"}, {"frequency_cm-1": 755, "symmetry": "B (⊥ b)", "relative_intensity": 1, "raman_active": true, "kinetic_energy": "H 55%, C 26%, O 16%", "motion": "bends C₅H₁₁O₈S groups"}, {"frequency_cm-1": 755, "symmetry": "A (∥ b)", "relative_intensity": 1, "raman_active": true, "kinetic_energy": "C 38%, H 37%, O 23%", "motion": "bends C₅H₁₁O₈S groups"}, {"frequency_cm-1": 765, "symmetry": "A (∥ b)", "relative_intensity": 1, "raman_active": true, "kinetic_energy": "H 46%, C 37%", "motion": "bends C₅H₁₁O₈S groups"}, {"frequency_cm-1": 769, "symmetry": "B (⊥ b)", "relative_intensity": 4, "raman_active": true, "kinetic_energy": "C 43%, H 36%, O 20%", "motion": "bends C₅H₁₁O₈S groups"}, {"frequency_cm-1": 785, "symmetry": "A (∥ b)", "relative_intensity": 5, "raman_active": true, "kinetic_energy": "H 68%, C 22%", "motion": "bends C₅H₁₁O₈S groups"}, {"frequency_cm-1": 785, "symmetry": "B (⊥ b)", "relative_intensity": 3, "raman_active": true, "kinetic_energy": "H 57%, C 29%", "motion": "bends C₅H₁₁O₈S groups"}, {"frequency_cm-1": 791, "symmetry": "A (∥ b)", "relative_intensity": 0, "raman_active": true, "kinetic_energy": "H 69%, C 16%", "motion": "bends C₅H₁₁O₈S groups"}, {"frequency_cm-1": 797, "symmetry": "B (⊥ b)", "relative_intensity": 9, "raman_active": true, "kinetic_energy": "H 60%, C 24%", "motion": "bends C₅H₁₁O₈S groups"}, {"frequency_cm-1": 809, "symmetry": "A (∥ b)", "relative_intensity": 2, "raman_active": true, "kinetic_energy": "C 53%, O 25%, H 21%", "motion": "bends C₅H₁₁O₈S groups"}, {"frequency_cm-1": 809, "symmetry": "B (⊥ b)", "relative_intensity": 0, "raman_active": true, "kinetic_energy": "H 40%, C 39%, O 20%", "motion": "bends C₅H₁₁O₈S groups"}, {"frequency_cm-1": 858, "symmetry": "B (⊥ b)", "relative_intensity": 0, "raman_active": true, "kinetic_energy": "C 51%, H 31%, O 16%"}, {"frequency_cm-1": 859, "symmetry": "A (∥ b)", "relative_intensity": 3, "raman_active": true, "kinetic_energy": "C 53%, H 31%"}, {"frequency_cm-1": 915, "symmetry": "B (⊥ b)", "relative_intensity": 0, "raman_active": true, "kinetic_energy": "C 55%, H 28%, O 17%"}, {"frequency_cm-1": 915, "symmetry": "A (∥ b)", "relative_intensity": 0, "raman_active": true, "kinetic_energy": "C 55%, H 28%, O 17%"}, {"frequency_cm-1": 954, "symmetry": "A (∥ b)", "relative_intensity": 2, "raman_active": true, "kinetic_energy": "C 47%, H 34%, O 19%", "motion": "bends C₅H₁₁O₈S groups"}, {"frequency_cm-1": 958, "symmetry": "B (⊥ b)", "relative_intensity": 1, "raman_active": true, "kinetic_energy": "C 48%, H 31%, O 21%"}, {"frequency_cm-1": 972, "symmetry": "B (⊥ b)", "relative_intensity": 2, "raman_active": true, "kinetic_energy": "C 39%, H 37%, O 23%"}, {"frequency_cm-1": 973, "symmetry": "A (∥ b)", "relative_intensity": 1, "raman_active": true, "kinetic_energy": "C 39%, H 35%, O 26%"}, {"frequency_cm-1": 1028, "symmetry": "B (⊥ b)", "relative_intensity": 28, "raman_active": true, "kinetic_energy": "O 64%, S 15%", "motion": "stretches S–O symmetrically"}, {"frequency_cm-1": 1031, "symmetry": "A (∥ b)", "relative_intensity": 3, "raman_active": true, "kinetic_energy": "O 61%, C 16%", "motion": "stretches S–O symmetrically"}, {"frequency_cm-1": 1038, "symmetry": "A (∥ b)", "relative_intensity": 14, "raman_active": true, "kinetic_energy": "C 50%, O 29%, H 20%", "motion": "stretches C–O"}, {"frequency_cm-1": 1049, "symmetry": "B (⊥ b)", "relative_intensity": 3, "raman_active": true, "kinetic_energy": "C 53%, O 24%, H 23%"}, {"frequency_cm-1": 1056, "symmetry": "A (∥ b)", "relative_intensity": 3, "raman_active": true, "kinetic_energy": "C 57%, H 23%, O 19%"}, {"frequency_cm-1": 1059, "symmetry": "B (⊥ b)", "relative_intensity": 0, "raman_active": true, "kinetic_energy": "C 54%, O 25%, H 20%", "motion": "stretches C–O"}, {"frequency_cm-1": 1073, "symmetry": "A (∥ b)", "relative_intensity": 2, "raman_active": true, "kinetic_energy": "C 55%, H 25%, O 19%"}, {"frequency_cm-1": 1078, "symmetry": "B (⊥ b)", "relative_intensity": 2, "raman_active": true, "kinetic_energy": "C 59%, H 28%"}, {"frequency_cm-1": 1103, "symmetry": "A (∥ b)", "relative_intensity": 6, "raman_active": true, "kinetic_energy": "C 50%, O 26%, H 22%", "motion": "stretches C–O"}, {"frequency_cm-1": 1105, "symmetry": "B (⊥ b)", "relative_intensity": 2, "raman_active": true, "kinetic_energy": "C 49%, O 27%, H 22%", "motion": "stretches C–O"}, {"frequency_cm-1": 1120, "symmetry": "A (∥ b)", "relative_intensity": 4, "raman_active": true, "kinetic_energy": "C 50%, O 26%, H 22%"}, {"frequency_cm-1": 1123, "symmetry": "B (⊥ b)", "relative_intensity": 3, "raman_active": true, "kinetic_energy": "C 54%, O 23%, H 23%", "motion": "stretches C–O"}, {"frequency_cm-1": 1141, "symmetry": "B (⊥ b)", "relative_intensity": 0, "raman_active": true, "kinetic_energy": "C 52%, H 23%, O 21%"}, {"frequency_cm-1": 1145, "symmetry": "A (∥ b)", "relative_intensity": 0, "raman_active": true, "kinetic_energy": "C 53%, O 22%, H 22%"}, {"frequency_cm-1": 1163, "symmetry": "B (⊥ b)", "relative_intensity": 58, "raman_active": true, "kinetic_energy": "O 49%, S 35%", "motion": "stretches S–O antisymmetrically"}, {"frequency_cm-1": 1165, "symmetry": "A (∥ b)", "relative_intensity": 0, "raman_active": true, "kinetic_energy": "O 45%, S 33%, H 16%", "motion": "stretches S–O antisymmetrically"}, {"frequency_cm-1": 1197, "symmetry": "A (∥ b)", "relative_intensity": 33, "raman_active": true, "kinetic_energy": "O 50%, S 34%", "motion": "stretches S–O antisymmetrically"}, {"frequency_cm-1": 1207, "symmetry": "B (⊥ b)", "relative_intensity": 1, "raman_active": true, "kinetic_energy": "H 83%", "motion": "bends C₅H₁₁O₈S groups"}, {"frequency_cm-1": 1223, "symmetry": "B (⊥ b)", "relative_intensity": 0, "raman_active": true, "kinetic_energy": "O 39%, H 26%, S 24%", "motion": "stretches S–O antisymmetrically"}, {"frequency_cm-1": 1223, "symmetry": "A (∥ b)", "relative_intensity": 3, "raman_active": true, "kinetic_energy": "H 80%, C 15%", "motion": "bends C₅H₁₁O₈S groups"}, {"frequency_cm-1": 1244, "symmetry": "A (∥ b)", "relative_intensity": 0, "raman_active": true, "kinetic_energy": "H 86%", "motion": "bends C₅H₁₁O₈S groups"}, {"frequency_cm-1": 1245, "symmetry": "B (⊥ b)", "relative_intensity": 1, "raman_active": true, "kinetic_energy": "H 85%", "motion": "bends C₅H₁₁O₈S groups"}, {"frequency_cm-1": 1249, "symmetry": "B (⊥ b)", "relative_intensity": 1, "raman_active": true, "kinetic_energy": "H 72%", "motion": "bends C₅H₁₁O₈S groups"}, {"frequency_cm-1": 1254, "symmetry": "A (∥ b)", "relative_intensity": 0, "raman_active": true, "kinetic_energy": "H 77%", "motion": "bends C₅H₁₁O₈S groups"}, {"frequency_cm-1": 1268, "symmetry": "B (⊥ b)", "relative_intensity": 0, "raman_active": true, "kinetic_energy": "H 70%", "motion": "bends C₅H₁₁O₈S groups"}, {"frequency_cm-1": 1269, "symmetry": "A (∥ b)", "relative_intensity": 0, "raman_active": true, "kinetic_energy": "H 75%", "motion": "bends C₅H₁₁O₈S groups"}, {"frequency_cm-1": 1289, "symmetry": "A (∥ b)", "relative_intensity": 1, "raman_active": true, "kinetic_energy": "H 84%", "motion": "bends C₅H₁₁O₈S groups"}, {"frequency_cm-1": 1293, "symmetry": "B (⊥ b)", "relative_intensity": 0, "raman_active": true, "kinetic_energy": "H 78%", "motion": "bends C₅H₁₁O₈S groups"}, {"frequency_cm-1": 1307, "symmetry": "A (∥ b)", "relative_intensity": 2, "raman_active": true, "kinetic_energy": "H 78%, C 19%", "motion": "bends C₅H₁₁O₈S groups"}, {"frequency_cm-1": 1319, "symmetry": "B (⊥ b)", "relative_intensity": 2, "raman_active": true, "kinetic_energy": "H 82%, C 15%", "motion": "bends C₅H₁₁O₈S groups"}, {"frequency_cm-1": 1343, "symmetry": "A (∥ b)", "relative_intensity": 0, "raman_active": true, "kinetic_energy": "H 82%, C 16%", "motion": "bends C₅H₁₁O₈S groups"}, {"frequency_cm-1": 1349, "symmetry": "B (⊥ b)", "relative_intensity": 1, "raman_active": true, "kinetic_energy": "H 76%, C 23%", "motion": "bends C₅H₁₁O₈S groups"}, {"frequency_cm-1": 1356, "symmetry": "A (∥ b)", "relative_intensity": 3, "raman_active": true, "kinetic_energy": "H 80%, C 18%", "motion": "bends C₅H₁₁O₈S groups"}, {"frequency_cm-1": 1362, "symmetry": "B (⊥ b)", "relative_intensity": 1, "raman_active": true, "kinetic_energy": "H 83%", "motion": "bends C₅H₁₁O₈S groups"}, {"frequency_cm-1": 1374, "symmetry": "A (∥ b)", "relative_intensity": 0, "raman_active": true, "kinetic_energy": "H 72%, C 26%", "motion": "bends C₅H₁₁O₈S groups"}, {"frequency_cm-1": 1375, "symmetry": "B (⊥ b)", "relative_intensity": 0, "raman_active": true, "kinetic_energy": "H 73%, C 26%", "motion": "bends C₅H₁₁O₈S groups"}, {"frequency_cm-1": 1391, "symmetry": "A (∥ b)", "relative_intensity": 0, "raman_active": true, "kinetic_energy": "H 75%, C 19%", "motion": "bends C₅H₁₁O₈S groups"}, {"frequency_cm-1": 1398, "symmetry": "B (⊥ b)", "relative_intensity": 2, "raman_active": true, "kinetic_energy": "H 69%, C 26%", "motion": "bends C₅H₁₁O₈S groups"}, {"frequency_cm-1": 1410, "symmetry": "B (⊥ b)", "relative_intensity": 4, "raman_active": true, "kinetic_energy": "H 76%, C 19%", "motion": "bends C₅H₁₁O₈S groups"}, {"frequency_cm-1": 1411, "symmetry": "A (∥ b)", "relative_intensity": 0, "raman_active": true, "kinetic_energy": "H 74%, C 23%", "motion": "bends C₅H₁₁O₈S groups"}, {"frequency_cm-1": 1412, "symmetry": "A (∥ b)", "relative_intensity": 0, "raman_active": true, "kinetic_energy": "H 74%, C 20%", "motion": "bends C₅H₁₁O₈S groups"}, {"frequency_cm-1": 1413, "symmetry": "B (⊥ b)", "relative_intensity": 0, "raman_active": true, "kinetic_energy": "H 74%, C 22%", "motion": "bends C₅H₁₁O₈S groups"}, {"frequency_cm-1": 1422, "symmetry": "A (∥ b)", "relative_intensity": 4, "raman_active": true, "kinetic_energy": "H 80%", "motion": "bends C₅H₁₁O₈S groups"}, {"frequency_cm-1": 1422, "symmetry": "B (⊥ b)", "relative_intensity": 2, "raman_active": true, "kinetic_energy": "H 83%", "motion": "bends C₅H₁₁O₈S groups"}, {"frequency_cm-1": 1445, "symmetry": "A (∥ b)", "relative_intensity": 1, "raman_active": true, "kinetic_energy": "H 74%, C 20%", "motion": "bends C₅H₁₁O₈S groups"}, {"frequency_cm-1": 1449, "symmetry": "B (⊥ b)", "relative_intensity": 0, "raman_active": true, "kinetic_energy": "H 76%, C 17%", "motion": "bends C₅H₁₁O₈S groups"}, {"frequency_cm-1": 1492, "symmetry": "A (∥ b)", "relative_intensity": 0, "raman_active": true, "kinetic_energy": "H 86%", "motion": "bends C₅H₁₁O₈S groups"}, {"frequency_cm-1": 1494, "symmetry": "B (⊥ b)", "relative_intensity": 3, "raman_active": true, "kinetic_energy": "H 81%, C 16%", "motion": "bends C₅H₁₁O₈S groups"}, {"frequency_cm-1": 1497, "symmetry": "A (∥ b)", "relative_intensity": 0, "raman_active": true, "kinetic_energy": "H 79%, C 17%", "motion": "bends C₅H₁₁O₈S groups"}, {"frequency_cm-1": 1498, "symmetry": "B (⊥ b)", "relative_intensity": 2, "raman_active": true, "kinetic_energy": "H 84%", "motion": "bends C₅H₁₁O₈S groups"}, {"frequency_cm-1": 2997, "symmetry": "A (∥ b)", "relative_intensity": 2, "raman_active": true, "kinetic_energy": "H 93%", "motion": "stretches C–H"}, {"frequency_cm-1": 2998, "symmetry": "B (⊥ b)", "relative_intensity": 0, "raman_active": true, "kinetic_energy": "H 93%", "motion": "stretches C–H"}, {"frequency_cm-1": 3011, "symmetry": "B (⊥ b)", "relative_intensity": 0, "raman_active": true, "kinetic_energy": "H 93%", "motion": "stretches C–H"}, {"frequency_cm-1": 3011, "symmetry": "A (∥ b)", "relative_intensity": 0, "raman_active": true, "kinetic_energy": "H 93%", "motion": "stretches C–H"}, {"frequency_cm-1": 3017, "symmetry": "A (∥ b)", "relative_intensity": 1, "raman_active": true, "kinetic_energy": "H 93%", "motion": "stretches C–H"}, {"frequency_cm-1": 3018, "symmetry": "B (⊥ b)", "relative_intensity": 0, "raman_active": true, "kinetic_energy": "H 93%", "motion": "stretches C–H"}, {"frequency_cm-1": 3026, "symmetry": "A (∥ b)", "relative_intensity": 2, "raman_active": true, "kinetic_energy": "H 94%", "motion": "stretches C–H symmetrically"}, {"frequency_cm-1": 3027, "symmetry": "B (⊥ b)", "relative_intensity": 0, "raman_active": true, "kinetic_energy": "H 95%", "motion": "stretches C–H symmetrically"}, {"frequency_cm-1": 3030, "symmetry": "A (∥ b)", "relative_intensity": 0, "raman_active": true, "kinetic_energy": "H 93%", "motion": "stretches C–H"}, {"frequency_cm-1": 3030, "symmetry": "B (⊥ b)", "relative_intensity": 2, "raman_active": true, "kinetic_energy": "H 92%", "motion": "stretches C–H"}, {"frequency_cm-1": 3078, "symmetry": "B (⊥ b)", "relative_intensity": 1, "raman_active": true, "kinetic_energy": "H 90%", "motion": "stretches C–H antisymmetrically"}, {"frequency_cm-1": 3078, "symmetry": "A (∥ b)", "relative_intensity": 0, "raman_active": true, "kinetic_energy": "H 90%", "motion": "stretches C–H antisymmetrically"}, {"frequency_cm-1": 3356, "symmetry": "A (∥ b)", "relative_intensity": 4, "raman_active": true, "kinetic_energy": "H 94%", "motion": "stretches O–H"}, {"frequency_cm-1": 3356, "symmetry": "B (⊥ b)", "relative_intensity": 67, "raman_active": true, "kinetic_energy": "H 94%", "motion": "stretches O–H"}, {"frequency_cm-1": 3387, "symmetry": "B (⊥ b)", "relative_intensity": 100, "raman_active": true, "kinetic_energy": "H 94%", "motion": "stretches O–H"}, {"frequency_cm-1": 3388, "symmetry": "A (∥ b)", "relative_intensity": 6, "raman_active": true, "kinetic_energy": "H 94%", "motion": "stretches O–H"}, {"frequency_cm-1": 3468, "symmetry": "A (∥ b)", "relative_intensity": 32, "raman_active": true, "kinetic_energy": "H 94%", "motion": "stretches O–H"}, {"frequency_cm-1": 3477, "symmetry": "B (⊥ b)", "relative_intensity": 56, "raman_active": true, "kinetic_energy": "H 94%", "motion": "stretches O–H"}, {"frequency_cm-1": 3493, "symmetry": "A (∥ b)", "relative_intensity": 0, "raman_active": true, "kinetic_energy": "H 94%", "motion": "stretches O–H"}, {"frequency_cm-1": 3495, "symmetry": "B (⊥ b)", "relative_intensity": 73, "raman_active": true, "kinetic_energy": "H 94%", "motion": "stretches O–H"}, {"frequency_cm-1": 3623, "symmetry": "A (∥ b)", "relative_intensity": 27, "raman_active": true, "kinetic_energy": "H 94%", "motion": "stretches O–H"}, {"frequency_cm-1": 3628, "symmetry": "B (⊥ b)", "relative_intensity": 8, "raman_active": true, "kinetic_energy": "H 94%", "motion": "stretches O–H"}]}, "structure": {"cell": {"a": 5.302, "b": 8.932, "c": 9.626, "beta": 103.32}, "sites": [["K", "2a", -0.0019, 0.0003, 0.4351], ["H", "2a", 0.0635, 0.2718, 0.076], ["H", "2a", 0.0378, 0.5468, 0.9057], ["H", "2a", 0.107, 0.2365, 0.7534], ["H", "2a", 0.1267, 0.9679, 0.8098], ["H", "2a", 0.1631, 0.2723, 0.3131], ["H", "2a", 0.2111, 0.6175, 0.1597], ["H", "2a", 0.4133, 0.0225, 0.1283], ["H", "2a", 0.4477, 0.9327, 0.6758], ["H", "2a", 0.4255, 0.4021, 0.1401], ["H", "2a", 0.4558, 0.6852, 0.6397], ["H", "2a", 0.5116, 0.7899, 0.063], ["C", "2a", 0.1387, 0.7588, 0.9168], ["C", "2a", 0.173, 0.8515, 0.7889], ["C", "2a", 0.2194, 0.7385, 0.1799], ["C", "2a", 0.308, 0.817, 0.0581], ["C", "2a", 0.4451, 0.8562, 0.7641], ["O", "2a", 0.0007, 0.7991, 0.6618], ["O", "2a", 0.0193, 0.2992, 0.8117], ["O", "2a", 0.1903, 0.6052, 0.8985], ["O", "2a", 0.2698, 0.9742, 0.0622], ["O", "2a", 0.305, 0.6893, 0.451], ["O", "2a", 0.3166, 0.1796, 0.6529], ["O", "2a", 0.4522, 0.2145, 0.264], ["O", "2a", 0.4829, 0.9198, 0.378], ["S", "2a", 0.4429, 0.7594, 0.3524]], "relaxed_in": "r²SCAN+rVV10", "starting_structure": "a measured one from the Crystallography Open Database"}, "ground_state": {"method": "r²SCAN+rVV10", "program": "dft", "energy_above_hull_meV_per_atom": 177, "magnetic_order": "none"}, "notes_on_the_results": {"notes": ["The Born charges, as means over directions and each element's atoms, are 1.25 for K, 0.26 for H, 0.52 for C, −1.20 for O and 2.85 for S. A line's dipole needn't follow from the mean Born charges, since their principal values run from −0.21 to 1.39 for H, from 0.05 to 1.16 for C and from −2.45 to −0.58 for O."]}, "run_times": {"this_property": ["r²SCAN+rVV10 finite-difference Γ-point phonons with their ground state (52 atoms, 24 k-points): 16 min on 16 vCPUs (Intel Xeon).", "r²SCAN DFPT permittivity and Born charges with their ground state (52 atoms, 24 k-points, further k-points of its own for the field's response): 41 s on 16 vCPUs (Intel Xeon).", "Together these used 4.4 vCPU-hours."]}}